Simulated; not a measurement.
{"formula": "YbBPO5", "space_group": "P3_221", "property": "band gap under pressure", "method": {"name": "r²SCAN, from cells of slightly less and more volume with the shape and atoms relaxed, at 0 K", "program": "dft", "known_error": "In our tests of r²SCAN on nine mostly stiff crystals without moments, the gap's dE/d ln V was on average 1.0 eV from the measured one and its dE/dP 7 meV per GPa, though a soft crystal's error per GPa can be many times that."}, "notes": ["The remaining notes are on the crystal's structure and ground state.", "r²SCAN binds trivalent Yb too weakly, by about 0.6 eV for each Yb atom beyond its usual error, and divalent YbCl₂ by 0.4, in our tests against measurement.", "r²SCAN puts ytterbium's filled 4f states too high, so the real gap may be much wider than r²SCAN's.", "With spin–orbit coupling a gap in r²SCAN is usually too narrow, so it needn't be nearer the real one than the gap without."], "caution": "Some of these results are doubtful; see the notes after them.", "values": {"gap_slope_with_pressure_meV_per_GPa": 12.7, "gap_slope_with_log_volume_eV": -1.39, "least_direct_gap_slope_with_log_volume_eV": -1.4, "hydrostatic_bulk_modulus_GPa": 110}, "structure": {"cell": {"a": 6.678, "c": 6.721}, "sites": [["Yb", "3a", 0.3998, 0, "2/3"], ["B", "3a", 0.8986, 0, "2/3"], ["P", "3b", 0.4157, 0, "1/6"], ["O", "3b", 0.9522, 0, "1/6"], ["O", "6c", 0.1349, 0.5988, 0.6801], ["O", "6c", 0.1572, 0.3477, 0.9593]], "relaxed_in": "r²SCAN", "starting_structure": "a guess, made by putting other elements into another crystal's structure, and relaxing or resizing it with learned potentials"}, "ground_state": {"method": "r²SCAN", "program": "dft", "energy_above_hull_meV_per_atom": 71, "band_gap_eV": 0.79, "band_gap_with_spin_orbit_eV": 0.23, "magnetic_order": "none"}, "notes_on_the_results": {"notes": ["With 2% less and more volume (steps of 0.02 in ln V), and the shape and atoms relaxed, the pressure changes by +2.30 and −2.09 GPa, which is a bulk modulus of 110 GPa. Each 1% of volume changes a by 0.34% and c by 0.32%.", "The r²SCAN gap changes by +29 meV when squeezed and by −27 meV when stretched, so dE/d ln V is −1.39 eV and dE/dP is 12.7 meV per GPa.", "The gap stays direct, so the least direct gap has nearly the same slope.", "Spin–orbit coupling more than halves the gap in r²SCAN, so these values, which leave it out, may be far off."]}, "run_times": {"this_property": ["r²SCAN relaxation in a fixed cell, 5 runs (24 atoms, 180 k-points): from 10 s (2 steps) to 29 s (5 steps) on 16 vCPUs, summing to 97 s.", "r²SCAN single point with band energies, 3 runs (24 atoms, 5×5×5 k-mesh, bands at 51 k-points): 8 to 10 s each on 16 vCPUs (AMD EPYC), summing to 26 s.", "Together these used 33 vCPU-minutes."]}}